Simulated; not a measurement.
{"property": "XPS core-level shifts at a defect", "host": "monoclinic HfO₂", "formula": "HfO2", "space_group": "P2_1/c", "defect": "La on a site of Hf next to an interstitial Cu", "symbol": "La_Hf–Cu_i(0)", "charge": 0, "series": ["Core-level shifts of Cu in monoclinic HfO₂", "Core-level shifts of the host's atoms around a guest on a site of Hf next to an interstitial Cu in monoclinic HfO₂"], "method": "Every value is calculated by DFT, and not measured, in the plane-wave PAW program VASP 6.6.1. The cell has 144 sites, on a lattice from r²SCAN in our DFT code, with one mean-value k-point, a cutoff of 410 eV, a finer grid for the density than usual and the PAW files Cu, Hf_sv_GW, La and O. The start is the lowest state of this charge in an earlier search of many sites, shapes and spins, in r²SCAN and HSE06. Its relaxation is in the meta-GGA r²SCAN, as a closed shell. That state's bonds, charges and core levels are used to choose at most three atoms, within 5.5 Å of the defect. On that structure, r²SCAN, the screened hybrid HSE06 and the GGA PBEsol give each one's binding energy as the difference of two total energies (ΔSCF), without and with a whole core hole. Its electron leaves the cell, the valence electrons relax, and the atoms and the other core electrons are held. The hole has no spin, and there is no spin–orbit coupling. Such an energy holds a constant of the PAW file, so only its shift is given, from a reference in the same supercell. Our own code aligns each cell with the perfect one by its far atoms' core levels, and takes out the potential of a charged defect's images, as Kumagai and Oba's point charges (Phys. Rev. B 89, 195205) in the crystal's calculated static permittivity. Bader charges are from critic2, with the smooth valence density summed in the whole density's basins, so they can differ from all-electron ones. The warm-ups start from neutral atoms' density, which in a charged cell draws a harmless warning from VASP's mixer (BRMIX).", "definitions": "A positive shift is to a higher binding energy. It's that between two peaks of one sample, with one Fermi level, in the limit of few defects. A defect that moves the Fermi level also moves all the peaks together, which isn't counted. A charged defect's own potential is counted, with no screening by free carriers or by a nearby defect of the other sign. The initial-state part is from the Kohn–Sham core level in the ground state, and the screening part is the rest, which is negative where the electrons screen the hole better than at the reference. The final state is the one that an SCF with a closed shell reached, and there are no satellites, widths or intensities. Few atoms lie beside a dilute defect, so a shift doesn't show that its peak could be seen. A small v is a vacancy.", "lab_check": "This method missed its lab check, whose mark was a mean miss of 25%. On 36 shifts of a host's atom with one or two known bonds changed, r²SCAN's mean miss was 0.63 eV, or 56% of the measured shifts' mean size (59% in HSE06 and 52% in PBEsol). Of the 34 that were measured at 0.3 eV or more, it gave 33 the right sign and 1 almost no shift, but it gave the smaller shift of Si–H in silicon the wrong sign. All are lines of O, C, Si, Ge or As, so no metal's line was checked, and none was measured at a lone defect in a bulk crystal. They are of the same bond at a surface, at an interface or in a film, where its strain, screening and charge differ. Our shift was too large in 13 of the 14 where our defect was charged (mostly O–H), and too small in 15 of the 22 where it was neutral. On 6 shifts between two forms of a guest, mostly in heavily doped or implanted samples, r²SCAN's mean miss was 2.55 eV (89%), with every sign right. Most of that miss is from two shifts in SiO₂ between forms of opposite charge, which it made about 2.5 times too large.", "known_error": "In our tests in r²SCAN, a cell about twice as large moved 35 shifts at 16 charged defects by a mean 0.02 eV (1.5% of their mean size) and at most 0.08, and 12 shifts at 6 neutral ones by a mean 0.04 eV (6%) and at most 0.15, at a deep defect in silicon. A cutoff of 600 eV with harder PAW files for the light elements moved 20 shifts by a mean 0.01 eV (0.7%). Like atoms' core levels in the perfect cells differ by up to 0.04 eV, and mostly by under 0.01, so a shift of under 0.1 eV means little. Searching 61 defects again, with three times the random moves, found a lower state at 7 of their 183 stable charges (4%).", "notes": ["La's own line isn't given, as charge that falls into its 4f shell splits that line.", "In our tests on a few gas molecules, this PAW file for Hf, with its frozen core, made Hf 4f shifts from the HfO₂ molecule's line about 0.3 eV (19%) larger than all-electron ΔSCF's in PySCF."], "lines": [{"line": "Cu 2p", "atom": "Cu2", "which": "the defect's own Cu", "neighbours_in_r²SCAN": "5 O at 1.96 to 2.49 Å and 3 Hf at 2.50 to 2.79 Å", "Bader_charge_in_r²SCAN_e": 0.64, "against": "the line of Cu_Hf(-3) in the same crystal", "shift_eV": {"r²SCAN": 2.84, "HSE06": 2.91, "PBEsol": 2.72}, "agreement_between_methods": "The three methods agree on the sign. They span 0.19 eV, or 7% of their mean size.", "parts_in_r²SCAN_eV": {"initial_state": 3.11, "screening": -0.27}, "alignment_and_images_included_in_r²SCAN_eV": 0.8, "reference_sites_in_r²SCAN": [{"neighbours": "4 O at 1.96 to 2.48 Å", "Bader_charge_e": 0.78}]}, {"line": "O 1s", "atom": "O3", "which": "the O whose bonds the defect changes most, or one of several such, which is on or near a site of its own, 2.0 Å from the nearest part of the defect", "neighbours_in_r²SCAN": "1 Cu at 1.96 Å, 2 Hf at 2.11 to 2.12 Å and 1 La at 2.44 Å", "Bader_charge_in_r²SCAN_e": -1.28, "against": "the line of O on the same kind of site in the perfect crystal", "shift_eV": {"r²SCAN": 0.05, "HSE06": 0.03, "PBEsol": 0.1}, "shift_from_the_mean_line_of_all_its_sites_eV": {"r²SCAN": -0.2, "HSE06": -0.23, "PBEsol": -0.14}, "agreement_between_methods": "The three methods agree that it's within 0.1 eV of zero. They span 0.07 eV.", "parts_in_r²SCAN_eV": {"initial_state": 0.3, "screening": -0.25}, "alignment_and_images_included_in_r²SCAN_eV": 0.16, "reference_sites_in_r²SCAN": [{"share": 0.5, "neighbours": "4 Hf at 2.14 to 2.25 Å", "Bader_charge_e": -1.36, "shift_from_the_mean_eV": 0.24}, {"is_this_atom's": true, "share": 0.5, "neighbours": "3 Hf at 2.04 to 2.14 Å", "Bader_charge_e": -1.3, "shift_from_the_mean_eV": -0.24}]}, {"line": "Hf 4f", "atom": "Hf13", "which": "the Hf whose bonds the defect changes most, or one of several such, which is on or near a site of its own, 2.5 Å from the nearest part of the defect", "neighbours_in_r²SCAN": "7 O at 2.02 to 2.26 Å and 1 Cu at 2.50 Å", "Bader_charge_in_r²SCAN_e": 2.57, "against": "the line of Hf in the perfect crystal", "shift_eV": {"r²SCAN": -0.32, "HSE06": -0.29, "PBEsol": -0.32}, "agreement_between_methods": "The three methods agree on the sign. They span 0.03 eV, or 10% of their mean size.", "parts_in_r²SCAN_eV": {"initial_state": -0.2, "screening": -0.12}, "alignment_and_images_included_in_r²SCAN_eV": 0.16, "reference_sites_in_r²SCAN": [{"neighbours": "7 O at 2.04 to 2.25 Å", "Bader_charge_e": 2.66}]}], "structure_in_r²SCAN": {"shape": "One La lies on a 7-fold site of Hf, with 7 O at 2.24 to 2.45 Å. One Cu lies between the sites, with 5 O at 1.96 to 2.49 Å and 3 Hf at 2.50 to 2.79 Å. Those two atoms are 3.04 Å apart.", "largest_force_eV_per_Å": 0.03, "triplet_above_the_closed_shell_at_this_structure_and_k_point_eV": 3.65, "nearest_and_most_shifted_atoms": {"columns": "atom, x, y and z (Å from the defect's middle), Bader charge (e), and initial-state shift (eV; Cu 2p, Hf 4f and O 1s) from its own site in the perfect crystal, or for one of the defect's own atoms from its reference", "rows": ["La1 0.836 -1.047 0.723 +2.13 –", "Cu2 -0.836 1.047 -0.722 +0.64 +3.11", "O3 0.171 -0.417 -1.542 -1.28 +0.30", "O4 -0.391 2.299 -2.194 -1.30 +0.62", "O5 -2.671 0.223 -0.315 -1.35 +0.44", "O6 -0.405 0.791 1.374 -1.29 +0.00", "O7 -1.113 -2.055 0.291 -1.29 -0.24", "O8 1.646 -2.565 2.238 -1.34 -0.20", "O9 2.082 -2.641 -0.584 -1.34 -0.18", "O10 2.054 0.182 2.418 -1.35 -0.23", "O11 2.559 0.255 -0.429 -1.35 -0.22", "O12 -0.935 3.238 0.455 -1.30 +0.07", "Hf13 -2.181 1.749 1.266 +2.57 -0.20", "Hf14 1.441 1.207 -2.022 +2.60 -0.01", "Hf15 -1.653 -1.478 -1.595 +2.61 -0.09", "O16 -2.264 0.087 -2.932 -1.37 +0.07", "O17 3.916 -2.858 3.015 -1.29 -0.21", "O18 -3.322 -2.509 -0.575 -1.35 -0.23"]}, "references": {"Cu_Hf(-3)": "One Cu lies 0.73 Å from a 7-fold site of Hf, with 4 O at 1.96 to 2.48 Å."}, "primitive_cell_Å": ["5.1136 0.0000 -0.0068", "0.0000 5.1816 0.0000", "-0.8647 0.0000 5.2237"], "supercell_matrix": [[-1, 2, -1], [1, 2, 1], [2, -1, -1]], "nearest_image_Å": 12.4}, "run_times": ["r²SCAN relaxation in VASP, with core levels and a triplet's single point, 2 runs (144 to 145 atoms): 2,051 to 3,014 s each on 16 vCPUs (Intel Xeon).", "r²SCAN relaxation of the perfect cell in VASP, with core levels (144 atoms): 401 s on 16 vCPUs (AMD EPYC).", "r²SCAN single point in VASP, and its Bader charges in critic2, 3 runs (144 to 145 atoms): 417 to 962 s each on 16 vCPUs (AMD EPYC).", "r²SCAN single points without a core hole and with each, in VASP, from a semilocal warm-up, 4 runs (144 to 145 atoms): 450 to 1,416 s each on 16 vCPUs (AMD EPYC).", "HSE06 single point without a core hole, in VASP, from a semilocal warm-up, 3 runs (144 to 145 atoms): 1,545 to 2,057 s each on 16 vCPUs (AMD EPYC, Intel Xeon).", "HSE06 single point with a core hole, in VASP, from a semilocal warm-up, 7 runs (144 to 145 atoms): 1,078 to 2,052 s each on 16 vCPUs (AMD EPYC, Intel Xeon).", "PBEsol single points without a core hole and with each, in VASP, from a semilocal warm-up, 4 runs (144 to 145 atoms): 258 to 1,910 s each on 16 vCPUs (AMD EPYC).", "PBEsol single point without a core hole, in VASP, from a semilocal warm-up (144 atoms): 178 s on 16 vCPUs (AMD EPYC)."]}